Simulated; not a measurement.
{"formula": "HgSnBrCl", "space_group": "Pm", "property": "band gap", "method": {"name": "HSE06, without phonons or spin–orbit coupling, but for the values that name the coupling", "program": "dft", "known_error": "In our tests on 150 semiconductors to which it gave 1 to 4 eV, HSE06 missed the measured gap by 0.3 eV on average, and was up to about 1 eV too narrow in ionic ones."}, "notes": ["HSE06's band edges were sought on its k-mesh, at points where the ground state's bands lie at or near their edges, and where its own levels pointed to a narrower gap. So a place that symmetry doesn't fix is usually taken from those bands, and is only rough.", "The change that spin–orbit coupling makes to the gap is from HSE06 made self-consistent with it.", "In our tests on 16 gaps under 4 eV, HSE06 with the coupling was 0.2 eV narrower than measured on average, and it can be 1 eV narrower in an ionic crystal.", "Coordinates of k are in the reciprocal axes of the conventional cell."], "structure": {"cell": {"a": 5.325, "b": 4.152, "c": 6.079, "beta": 114.01}, "sites": [["Hg", "1a", 0, 0, 0], ["Sn", "1b", 0.419, 0.5, 0.2686], ["Br", "1b", 0.5056, 0.5, 0.8581], ["Cl", "1a", 0.7879, 0, 0.4387]], "relaxed_in": "r²SCAN+rVV10", "starting_structure": "a calculated one from the Alexandria database"}, "values": {"band_gap_eV": 1.62, "gap_type": "indirect", "valence_top_at": "near k = (0.4, 0, −0.54)", "conduction_bottom_at": "near k = (0, 0.3, 0.5)", "least_direct_gap_eV": 2.01, "least_direct_gap_at": "near k = (0, 0.26, 0.5)", "band_gap_with_spin_orbit_eV": 1.51, "least_direct_gap_with_spin_orbit_eV": 1.88}, "ground_state": {"method": "r²SCAN+rVV10", "program": "dft", "energy_above_hull_meV_per_atom": 118, "band_gap_eV": 1.37, "band_gap_with_spin_orbit_eV": 1.26, "magnetic_order": "none"}, "run_times": {"this_property": ["HSE06 single point with band energies, 2 runs (4 atoms): 5 s (36 k-points, bands at 4 k-points) and 19 s (150 k-points, bands at 11 k-points) on 16 vCPUs.", "HSE06+SOC single point with band energies (4 atoms, 36 k-points, bands at 4 k-points): 56 s on 16 vCPUs (Intel Xeon).", "Together these used 21 vCPU-minutes."]}}